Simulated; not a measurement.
{"formula": "LiCu3TiS4", "space_group": "P-43m", "property": "relaxed structure and ground state", "method": {"name": "optB88-vdW", "program": "VASP 6.6.1", "in_general": "The crystal is relaxed with density functional theory in VASP, a plane-wave PAW code, using optB88-vdW, a nonlocal van der Waals functional, with spin. DFT starts from a learned potential's guess (PET-MAD or PET-OMat) where that lies near the starting structure, and from the starting structure too where the guess goes far. A few collinear magnetic orders are tried wherever a moment survives, and the relaxation keeps the starting symmetry unless such an order lowers it. All this is at 0 K, for perfectly ordered crystals, without zero-point energy, spin–orbit coupling or a Hubbard U. VASP gives the energies, forces and stresses, and our own optimiser moves the atoms and the cell, with the stress corrected for the finite cutoff."}, "values": {"volume_Å3_per_atom": 18.46, "density_g_per_cm3": 3.74, "formation_energy_eV_per_atom": -0.915, "band_gap_eV": 1.53, "least_direct_gap_eV": 1.92, "magnetic_order": "none"}, "structure": {"cell": {"a": 5.497}, "sites": [["Li", "1a", 0, 0, 0], ["Cu", "3c", 0, 0.5, 0.5], ["Ti", "1b", 0.5, 0.5, 0.5], ["S", "4e", 0.2591, 0.2591, 0.2591]], "relaxed_in": "optB88-vdW", "starting_structure": "a calculated one, made by putting other elements into a structure from the Materials Project or the Crystallography Open Database and relaxing it with the learned potential PET-OMat", "before_relaxation": {"space_group": "P-43m", "cell": {"a": 5.496}, "sites": [["Li", "1a", 0, 0, 0], ["Cu", "3c", 0, 0.5, 0.5], ["Ti", "1b", 0.5, 0.5, 0.5], ["S", "4e", 0.2599, 0.2599, 0.2599]]}}, "notes_on_the_results": {"notes": ["Relaxed LiCu₃TiS₄: space group P-43m, 9 atoms in the primitive cell, 18.46 Å³ per atom, 3.74 g/cm³", "Neighbours: Li has 4 S at 2.47 Å [LiS₄ tetrahedron]. Cu has 4 S at 2.35 Å and 2 Ti at 2.75 Å [CuS₄ tetrahedron, angles 105 to 112°]. Ti has 4 S at 2.29 Å and 6 Cu at 2.75 Å [TiS₄ tetrahedron]. S has 1 Ti at 2.29 Å, 3 Cu at 2.35 Å and 1 Li at 2.47 Å. The shortest Li–Cu distance is 3.89 Å and Cu–Cu 3.89 Å.", "Formation energy: −0.915 eV per atom, from bcc Li (space group Im-3m), fcc Cu (space group Fm-3m), hcp Ti (space group P6_3/mmc) and orthorhombic S₈ (space group Fddd).", "Magnetism: no moments survive from a start with parallel spins.", "Band gap (optB88-vdW): 1.53 eV, indirect, from R to X. The least direct gap is 1.92 eV, at a point near k = (0.5, 0.5, 0.29). Here k is in the reciprocal axes of the conventional cell."]}, "run_times": {"this_calculation": ["The learned potential PET-MAD, first guess at the structure, which DFT may not use (9 atoms): 12 s on 4 vCPUs (AMD EPYC).", "VASP, optB88-vdW single point, 2 runs (9 atoms): 41 s (128 k-points) and 68 s (32 k-points, spin-polarised, light settings) on 16 vCPUs (AMD EPYC).", "The learned potential PET-OMat, finite-difference Hessian to precondition DFT's relaxation (9 atoms): 12 s on 4 vCPUs (AMD EPYC).", "VASP, optB88-vdW relaxation (9 atoms, 32 k-points, 3 steps): 56 s on 16 vCPUs (AMD EPYC).", "VASP, optB88-vdW single point with band energies (9 atoms, 54 k-points, bands at 97 k-points): 87 s on 16 vCPUs (AMD EPYC).", "Together these used 69 vCPU-minutes."]}}